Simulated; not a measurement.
{"material": "Pd(001) on Zr-ended CaZrO₃(010) (orthorhombic perovskite structure)", "family": "metal films on oxides and halides", "design": {"metal": "Pd(001)", "substrate": "CaZrO3(010):Zr"}, "interface": "Pd(001) on Zr-ended CaZrO₃(010) (orthorhombic perovskite structure)", "metal_structure": "fcc", "model": "A clean film on a clean face, at 0 K. It is strained to a common cell with at least six of its atoms to a layer, and never to a smaller one or a multiple of that, even where the two lattices match, so it usually meets the face at many different sites. The work of adhesion is the work to part them, or twice the metal's surface energy if that is less. The contact angle follows from it by the Young–Dupré equation.", "method": "r²SCAN+rVV10 with PAW at 450 eV, in the DFT code. The learned potential PET-MAD searched for the face's reconstruction and the film's placing, and DFT relaxed the lowest that it found, with the ceramic's lower half held and the film's outer layers rigid. There is no dipole correction. Each material's crystal and surface energy, and an insulator's band edges, were calculated once beforehand, and aren't among this design's timed runs.", "check_against_measurements": {"summary": "The work of adhesion was compared with published wetting, mostly read at second hand (Harding 1970, Ogino 1973, Li 1992, Gladkikh 2015, and others). Nearly all is of liquid drops, whose works were divided by 0.78, the median ratio of the liquids' measured tensions to the calculated surface energies. On 46 pairs, changes were 0.73 J/m² off, against 0.84 for predicting none, but changes of substrate alone were no better than predicting none, and Fe, Co and Ni on silica came out about 1 J/m² too low. So the least change is supported only for a change of metal. A single contact angle, fitted to all pairs, does better, at 0.60. Pairs that reacted in the laboratory were left out, though some are allowed here, such as Ti on MgO. The angle was not scored, and the height and the barrier are unchecked. Three pairs that were found later, on Y₂O₃ and BaTiO₃, were missed by 0.4 to 0.6 J/m², and leave those figures nearly as they are. Only 16 of the listed crystals were compared, so the rest are unchecked, as are films of Sb, Bi and compounds.", "properties": {"work of adhesion": {"bar": "missed, with an error in a change of 0.73 J/m² where at most 0.45 was allowed, and 73% of signs right where 80% were needed", "least_change_taken_as_resolved": "0.8 J/m²"}}, "failed": {"a work of adhesion's change between two substrates": "an error in a change of 0.68 J/m², against a bar of 0.45 and 0.60 for predicting no change"}}, "known_limit": "The work to part is the strained film's, while the metal's surface energy is the unstrained one. The contact angle, the cap on the work of adhesion and any interface energy therefore mix the two, and may be biased where the strain changes the film's area by over 5%, as it does in this cell. The size of that bias wasn't calculated.", "warnings": ["This face's ending names its highest atoms, or an ionic crystal's highest cation, which needn't make up its whole outer plane."], "work_of_adhesion_J_per_m2": 1.54, "work_to_part_J_per_m2": 1.54, "work_to_part_before_sides_relax_J_per_m2": 1.98, "work_to_part_by_PET_MAD_J_per_m2": 1.11, "given_back_as_sides_relax_J_per_m2": {"film": 0.17, "ceramic": 0.27}, "contact_angle_degrees": 105, "metal_surface_energy_J_per_m2": 2.1, "ceramic_surface_energy_mean_of_both_faces_J_per_m2": 1.48, "first_layer_above_highest_ceramic_atom_angstrom": 2.1, "first_layer_to_nearest_ceramic_atom": {"Pd–Ca": {"least_angstrom": 4.32, "mean_angstrom": 4.69, "film_atoms": 9, "film_atoms_near_the_least": 5, "near_means_within_angstrom": 0.35}, "Pd–O": {"least_angstrom": 2.11, "mean_angstrom": 2.7, "film_atoms": 9, "film_atoms_near_the_least": 4, "near_means_within_angstrom": 0.35}, "Pd–Zr": {"least_angstrom": 2.72, "mean_angstrom": 2.96, "film_atoms": 9, "film_atoms_near_the_least": 6, "near_means_within_angstrom": 0.35}}, "in_the_top_angstrom_of_a_cell_of_the_bare_face": "4 O and 2 Zr", "area_angstrom2": 64.1, "film_principal_strains": [-0.0141, -0.0467], "angle_as_laid_between_film_shortest_in_plane_bond_and_face_shortest_repeat_degrees": 46.0, "k_mesh": [3, 3, 1], "electron_barrier_with_HSE06_edges_eV": 3.03, "ceramic_HSE06_gap_on_its_mesh_eV": 5.66, "barrier_range_over_the_middle_atoms_eV": 0.1, "barrier_definition": "The bulk's HSE06 conduction edge, lined up on the electrostatic potential at the slab's middle atoms, less the slab's r²SCAN+rVV10 Fermi level. The range is the span of those atoms' line-ups. That span is between single sites of a thin, relaxed slab, and isn't the mean's error. In 173 test designs the innermost atoms alone moved the mean by at most about 0.25 eV.", "bulk_HSE06_and_r2SCAN_edges_seconds_on_16_CPUs": 69, "crystals": ["CaZrO₃ is indexed in Pnma, with a = 5.755 Å, b = 7.991 Å, c = 5.565 Å, as DFT relaxed it. It started from the Crystallography Open Database's entry 1532747, which PET-MAD relaxed first."], "structure_relaxed_by_PET_MAD": {"cell_angstrom": [[5.565, 5.755, 0.0], [-5.565, 5.755, 0.0], [0.0, 0.0, 33.592]], "elements": ["Ca", "Ca", "Ca", "Ca", "O", "O", "O", "O", "O", "O", "O", "O", "Zr", "Zr", "Zr", "Zr", "O", "O", "O", "O", "Ca", "Ca", "Ca", "Ca", "O", "O", "O", "O", "O", "O", "O", "O", "Zr", "Zr", "Zr", "Zr", "O", "O", "O", "O", "Ca", "Ca", "Ca", "Ca", "O", "O", "O", "O", "O", "O", "O", "O", "Zr", "Zr", "Zr", "Zr", "O", "O", "O", "O", "Ca", "Ca", "Ca", "Ca", "O", "O", "O", "O", "O", "O", "O", "O", "Zr", "Zr", "Zr", "Zr", "O", "O", "O", "O", "Pd", "Pd", "Pd", "Pd", "Pd", "Pd", "Pd", "Pd", "Pd", "Pd", "Pd", "Pd", "Pd", "Pd", "Pd", "Pd", "Pd", "Pd", "Pd", "Pd", "Pd", "Pd", "Pd", "Pd", "Pd", "Pd", "Pd", "Pd", "Pd", "Pd", "Pd", "Pd", "Pd", "Pd", "Pd", "Pd"], "positions_angstrom": [[-2.648, 6.112, 5.663], [2.917, 6.112, 5.663], [-0.135, 3.235, 5.663], [-0.135, 8.99, 5.663], [-2.242, 8.337, 5.5], [-2.242, 2.582, 5.5], [5.023, 5.46, 5.5], [-0.542, 5.46, 5.5], [1.742, 4.65, 7.01], [-3.823, 4.65, 7.01], [1.04, 1.773, 7.01], [1.04, 7.528, 7.01], [2.763, 2.894, 7.43], [2.763, 8.65, 7.43], [-5.546, 5.772, 7.43], [0.019, 5.772, 7.43], [-1.744, 6.832, 7.862], [3.821, 6.832, 7.862], [-1.04, 9.709, 7.862], [-1.039, 3.954, 7.862], [2.85, 5.451, 9.476], [-2.714, 5.451, 9.476], [-0.068, 8.329, 9.476], [-0.068, 2.574, 9.476], [2.183, 3.121, 9.471], [2.183, 8.876, 9.471], [-4.966, 5.999, 9.471], [0.599, 5.999, 9.471], [-1.097, 9.783, 11.0], [-1.097, 4.028, 11.0], [-1.686, 6.906, 11.0], [3.879, 6.906, 11.0], [-5.562, 5.753, 11.458], [0.003, 5.753, 11.458], [2.779, 2.876, 11.458], [2.779, 8.631, 11.458], [1.096, 1.729, 11.929], [1.096, 7.484, 11.929], [1.687, 4.607, 11.929], [-3.878, 4.607, 11.929], [-2.861, 6.051, 13.494], [2.707, 6.052, 13.499], [0.072, 3.17, 13.495], [0.076, 8.932, 13.498], [-2.177, 8.385, 13.462], [-2.186, 2.634, 13.466], [4.964, 5.514, 13.464], [-0.606, 5.503, 13.461], [1.67, 4.574, 15.008], [-3.895, 4.581, 15.006], [1.113, 1.702, 15.002], [1.108, 7.453, 15.006], [2.794, 2.876, 15.473], [-2.777, 2.878, 15.477], [-0.012, 0.005, 15.474], [-0.014, 5.751, 15.466], [-1.707, 6.871, 15.9], [3.849, 6.871, 15.897], [-1.069, 9.751, 15.897], [-1.078, 3.992, 15.904], [2.844, 5.471, 17.542], [-2.714, 5.491, 17.538], [-0.087, 8.351, 17.541], [-0.057, 2.619, 17.55], [2.23, 3.089, 17.494], [2.172, 8.884, 17.489], [-4.976, 6.016, 17.487], [0.568, 5.964, 17.478], [-1.165, 9.911, 18.916], [-1.204, 4.157, 18.926], [-1.604, 7.022, 18.946], [3.948, 7.047, 18.901], [-5.589, 5.747, 19.447], [-0.004, 5.729, 19.454], [2.792, 2.862, 19.489], [2.779, 8.614, 19.454], [0.999, 1.892, 19.767], [1.036, 7.544, 19.756], [1.813, 4.736, 19.704], [-3.87, 4.689, 19.8], [4.845, 10.564, 22.065], [6.213, 8.195, 21.798], [3.03, 12.55, 22.007], [3.058, 8.567, 22.141], [4.44, 6.259, 21.987], [1.256, 10.522, 21.887], [6.301, 12.968, 21.837], [7.688, 10.56, 21.786], [4.447, 14.855, 21.934], [4.767, 12.578, 24.046], [6.529, 10.559, 24.14], [8.31, 8.626, 24.009], [2.981, 10.556, 24.092], [4.816, 8.532, 24.09], [6.579, 6.572, 24.014], [1.006, 8.762, 24.065], [2.746, 6.715, 24.068], [4.621, 4.787, 24.159], [4.703, 10.55, 26.146], [6.558, 8.632, 26.146], [2.848, 12.469, 26.146], [2.848, 8.632, 26.146], [4.703, 6.713, 26.146], [0.993, 10.55, 26.146], [6.558, 12.469, 26.146], [8.413, 10.55, 26.146], [4.703, 14.387, 26.146], [4.703, 12.469, 28.092], [6.558, 10.55, 28.092], [8.413, 8.632, 28.092], [2.848, 10.55, 28.092], [4.703, 8.632, 28.092], [6.558, 6.713, 28.092], [0.993, 8.632, 28.092], [2.848, 6.713, 28.092], [4.703, 4.795, 28.092]]}, "structure_relaxed_by_DFT": {"cell_angstrom": [[5.565, 5.755, 0.0], [-5.565, 5.755, 0.0], [0.0, 0.0, 33.592]], "elements": ["Ca", "Ca", "Ca", "Ca", "O", "O", "O", "O", "O", "O", "O", "O", "Zr", "Zr", "Zr", "Zr", "O", "O", "O", "O", "Ca", "Ca", "Ca", "Ca", "O", "O", "O", "O", "O", "O", "O", "O", "Zr", "Zr", "Zr", "Zr", "O", "O", "O", "O", "Ca", "Ca", "Ca", "Ca", "O", "O", "O", "O", "O", "O", "O", "O", "Zr", "Zr", "Zr", "Zr", "O", "O", "O", "O", "Ca", "Ca", "Ca", "Ca", "O", "O", "O", "O", "O", "O", "O", "O", "Zr", "Zr", "Zr", "Zr", "O", "O", "O", "O", "Pd", "Pd", "Pd", "Pd", "Pd", "Pd", "Pd", "Pd", "Pd", "Pd", "Pd", "Pd", "Pd", "Pd", "Pd", "Pd", "Pd", "Pd", "Pd", "Pd", "Pd", "Pd", "Pd", "Pd", "Pd", "Pd", "Pd", "Pd", "Pd", "Pd", "Pd", "Pd", "Pd", "Pd", "Pd", "Pd"], "positions_angstrom": [[-2.648, 6.112, 5.663], [2.917, 6.112, 5.663], [-0.135, 3.235, 5.663], [-0.135, 8.99, 5.663], [-2.242, 8.337, 5.5], [-2.242, 2.582, 5.5], [5.023, 5.46, 5.5], [-0.542, 5.46, 5.5], [1.742, 4.65, 7.01], [-3.823, 4.65, 7.01], [1.04, 1.773, 7.01], [1.04, 7.528, 7.01], [2.763, 2.894, 7.43], [2.763, 8.65, 7.43], [-5.546, 5.772, 7.43], [0.019, 5.772, 7.43], [-1.744, 6.832, 7.862], [3.821, 6.832, 7.862], [-1.04, 9.709, 7.862], [-1.039, 3.954, 7.862], [2.85, 5.451, 9.476], [-2.714, 5.451, 9.476], [-0.068, 8.329, 9.476], [-0.068, 2.574, 9.476], [2.183, 3.121, 9.471], [2.183, 8.876, 9.471], [-4.966, 5.999, 9.471], [0.599, 5.999, 9.471], [-1.097, 9.783, 11.0], [-1.097, 4.028, 11.0], [-1.686, 6.906, 11.0], [3.879, 6.906, 11.0], [-5.562, 5.753, 11.458], [0.003, 5.753, 11.458], [2.779, 2.876, 11.458], [2.779, 8.631, 11.458], [1.096, 1.729, 11.929], [1.096, 7.484, 11.929], [1.687, 4.607, 11.929], [-3.878, 4.607, 11.929], [-2.869, 6.054, 13.471], [2.7, 6.054, 13.473], [0.075, 3.171, 13.468], [0.081, 8.934, 13.471], [-2.174, 8.39, 13.468], [-2.184, 2.636, 13.472], [4.959, 5.518, 13.47], [-0.614, 5.506, 13.464], [1.674, 4.592, 15.009], [-3.89, 4.598, 15.012], [1.099, 1.72, 15.006], [1.096, 7.47, 15.008], [2.79, 2.88, 15.453], [-2.78, 2.879, 15.458], [-0.017, 0.006, 15.457], [-0.018, 5.754, 15.444], [-1.698, 6.892, 15.912], [3.862, 6.894, 15.918], [-1.09, 9.774, 15.917], [-1.1, 4.015, 15.918], [2.848, 5.462, 17.509], [-2.707, 5.479, 17.494], [-0.102, 8.338, 17.505], [-0.076, 2.606, 17.508], [2.206, 3.086, 17.48], [2.15, 8.878, 17.482], [-4.959, 6.014, 17.482], [0.578, 5.964, 17.466], [-1.16, 9.89, 18.915], [-1.202, 4.138, 18.913], [-1.621, 7.001, 18.934], [3.939, 7.03, 18.901], [-5.586, 5.748, 19.408], [-0.005, 5.711, 19.405], [2.782, 2.855, 19.44], [2.758, 8.612, 19.416], [0.996, 1.884, 19.767], [1.025, 7.536, 19.747], [1.808, 4.731, 19.687], [-3.869, 4.687, 19.807], [4.818, 10.588, 22.063], [6.23, 8.266, 21.762], [2.992, 12.554, 21.953], [3.036, 8.562, 22.126], [4.495, 6.299, 21.969], [1.215, 10.488, 21.878], [6.268, 12.969, 21.803], [7.704, 10.621, 21.763], [4.415, 14.848, 21.858], [4.747, 12.56, 24.009], [6.544, 10.557, 24.097], [8.35, 8.654, 23.972], [2.933, 10.567, 24.052], [4.797, 8.56, 24.052], [6.592, 6.634, 23.975], [1.017, 8.704, 24.037], [2.789, 6.677, 24.028], [4.688, 4.779, 24.092], [4.721, 10.551, 26.077], [6.576, 8.633, 26.077], [2.866, 12.47, 26.077], [2.866, 8.633, 26.077], [4.721, 6.714, 26.077], [1.011, 10.551, 26.077], [6.576, 12.47, 26.077], [8.431, 10.551, 26.077], [4.721, 14.388, 26.077], [4.721, 12.47, 28.023], [6.576, 10.551, 28.023], [8.431, 8.633, 28.023], [2.866, 10.551, 28.023], [4.721, 8.633, 28.023], [6.576, 6.714, 28.023], [1.011, 8.633, 28.023], [2.866, 6.714, 28.023], [4.721, 4.796, 28.023]]}, "run_times": ["search of a film's placings with PET-MAD (116 atoms): 80 s on 16 vCPUs (AMD EPYC).", "r²SCAN+rVV10 relaxation of a slab, 5 runs (36 to 116 atoms): 53 to 1,450 s each on 16 vCPUs (AMD EPYC, Intel Xeon).", "r²SCAN+rVV10 levels of a slab (116 atoms): 78 s on 16 vCPUs (AMD EPYC)."]}